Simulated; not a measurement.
{"formula": "SrMgZn2Ga", "space_group": "Imm2", "property": "plasma frequency and Fermi velocity", "method": {"name": "r²SCAN", "program": "The DFT code and BoltzTraP2 26.3.1", "known_error": "In our tests on 28 metals, its plasma frequencies missed the measured ones by 13% in the median and were mostly too high, most of all in the magnets Fe and FeSn, at 1.7 and 2.6 times the measured."}, "notes": ["BoltzTraP2 interpolated the bands from 787 irreducible k-points. The sums over the Fermi surface are at 300 K, without spin–orbit coupling. The plasma frequency is Drude's, unscreened. All electrons are taken to have one mean free path λ, which isn't calculated. Correlations that make electrons heavier are left out."], "values": {"plasma_frequency_eV": 5.45, "rms_fermi_velocity_1e5_m_per_s": 6.9, "resistivity_times_mean_free_path_1e-16_ohm_m2": 12.2, "lowest_plasma_frequency_eV": 5.02, "highest_plasma_frequency_eV": 6.03, "resistivity_times_mean_free_path_along_best_axis_1e-16_ohm_m2": 11.7, "resistivity_times_mean_free_path_along_worst_axis_1e-16_ohm_m2": 13.1}, "structure": {"cell": {"a": 4.385, "b": 4.441, "c": 11.239}, "sites": [["Sr", "2a", 0, 0, 0], ["Mg", "2b", 0, 0.5, 0.2515], ["Zn", "2a", 0, 0, 0.6125], ["Zn", "2b", 0, 0.5, 0.7524], ["Ga", "2a", 0, 0, 0.3867]], "relaxed_in": "r²SCAN", "starting_structure": "a calculated one from the Alexandria database"}, "ground_state": {"method": "r²SCAN", "program": "dft", "energy_above_hull_meV_per_atom": 35, "magnetic_order": "none"}, "notes_on_the_results": {"notes": ["The plasma frequency is 6.03 eV along c, 5.25 along a and 5.02 along b, with a root mean square of 5.45. On their own k-mesh, these sums have 0.52 states per eV and atom at the Fermi level.", "The resistivity times λ is 11.7 × 10⁻¹⁶ Ω m² along c, 11.7 along a and 13.1 along b, with a harmonic mean of 12.2."]}, "run_times": {"this_property": ["r²SCAN single point with band energies, 4 runs (5 atoms, 392 k-points): from 23 s (bands at 152 k-points) to 38 s (bands at 320 k-points) on 4 vCPUs (AMD EPYC), summing to 2.0 min.", "r²SCAN single point with band energies (5 atoms, 392 k-points, bands at 787 k-points): 17 s on 16 vCPUs (AMD EPYC).", "BoltzTraP2, band interpolation and Boltzmann transport, 3 runs (5 atoms, 5 bands): from 9 s (152 irreducible k-points) to 10 s (787 irreducible k-points) on 4 vCPUs (AMD EPYC), summing to 29 s.", "Together these used 14 vCPU-minutes."]}}